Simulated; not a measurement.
{"formula": "Hf4MnCuP2", "space_group": "Pm", "property": "orbital make-up of the electronic states", "method": {"name": "r²SCAN, with Löwdin's projections of the states", "program": "our DFT code", "known_error": "In our tests on 61 crystals, our DFT code and VASP agreed within 0.05 eV on a centre and 1 point on a share nine times in ten, but another choice of orbitals often changes a share by 10 to 60% of itself, and typically moves a centre by 0.1 eV, or by 0.3 for an early metal's d and 0.7 for a metal's p."}, "notes": ["Our DFT code projects the states on free atoms' orbitals, made orthogonal by Löwdin's method, and our own script averages over energy, so counts and shares are approximate.", "A shell's centre is the mean energy of the middle 80% of its filled states, over all its element's atoms, and its marks are the means around their 10% and 90% points. Its count includes its share of the bonds, so a formally empty shell has one too.", "Energies are from the Fermi level, and states are counted down to −12 eV, or −17 for Hf 5d and P 3p. A shell may have gaps between its marks, so its centre is a mean and needn't be a level. Weight in a distant band can pull a mark far out, and the centre too.", "Densities of states are of both spins, and are converged to about 5%, except beside narrow peaks and in dips. Those at the Fermi level are averaged over about 0.1 eV, so beside a steep edge they take in its tail.", "The rest of the states lies in shells that aren't named, such as most elements' outer s, or in no orbital, as between the atoms. Most metals' empty p shells aren't projected on, so their neighbours' counts and shares take in part of that weight.", "These states are calculated without spin–orbit coupling, which would split Hf 5d.", "The remaining notes are on the crystal's structure and ground state.", "r²SCAN can give a metal moments that are too large, or that the real one lacks, and can choose the wrong order."], "structure": {"cell": {"a": 5.237, "b": 3.597, "c": 7.509, "beta": 109.38}, "sites": [["Hf", "1a", 0, 0, 0], ["Hf", "1a", 0.4908, 0, 0.4917], ["Hf", "1b", 0.064, 0.5, 0.6446], ["Hf", "1b", 0.5579, 0.5, 0.1417], ["Mn", "1a", 0.914, 0, 0.3584], ["Cu", "1b", 0.6402, 0.5, 0.7822], ["P", "1a", 0.4183, 0, 0.8595], ["P", "1b", 0.1431, 0.5, 0.2784]], "relaxed_in": "r²SCAN", "starting_structure": "a calculated one from the Open Quantum Materials Database"}, "values": {"filled_shells": {"Hf 5d": {"electrons_per_atom": 3.2, "centre_eV": -2.31, "lower_mark_eV": -6.6, "upper_mark_eV": -0.5}, "Mn 3d": {"electrons_per_atom": 5.7, "centre_eV": -2.43, "lower_mark_eV": -4.3, "upper_mark_eV": -0.7}, "Cu 3d": {"electrons_per_atom": 9.6, "centre_eV": -3.97, "lower_mark_eV": -5.1, "upper_mark_eV": -2.8}, "P 3p": {"electrons_per_atom": 3.8, "centre_eV": -4.64, "lower_mark_eV": -6.6, "upper_mark_eV": -1.8}}, "states_at_the_fermi_level_per_eV_per_atom": 0.39, "mean_states_per_eV_per_atom_in_ranges_from_the_fermi_level": {"−1.5 to 0 eV": 0.72, "−0.3 to 0 eV": 0.43, "0 to 0.3 eV": 0.47, "0 to 1.5 eV": 0.53}, "shares_at_the_fermi_level_percent": {"Hf 5d": 66, "Mn 3d": 15, "P 3p": 4, "Cu 3d": 3, "the rest": 11}, "states_at_the_fermi_level_per_eV_per_atom_of_its_element": {"Hf 5d": 0.52, "Mn 3d": 0.48, "Cu 3d": 0.096, "P 3p": 0.065}}, "ground_state": {"method": "r²SCAN", "program": "our DFT code", "energy_above_hull_meV_per_atom": 61, "magnetic_order": "ferromagnetic"}, "notes_on_the_results": {"notes": ["Within 1.5 eV of the Fermi level the density of states, per eV and atom and averaged over about 0.1 eV, is highest (0.99) at −0.85 eV. Within 1.5 eV of the Fermi level it is lowest (0.39) at the Fermi level."]}, "run_times": {"this_property": ["Our DFT code, r²SCAN single point with density of states (8 atoms, 350 k-points, 2,340-point k-mesh for the density of states, spin-polarised): 3.2 min on 16 vCPUs (AMD EPYC)."]}}